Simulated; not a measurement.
{"formula": "Ba5Sn2Bi5", "space_group": "C2/m", "property": "Bader charges", "method": {"name": "r²SCAN+rVV10, with Bader's analysis of the density", "program": "our DFT code", "known_error": "In our tests on over 100 crystals, our DFT code's and VASP's mean charges of an element differed by 0.01 e in the median, and by about 0.3 e at most, in perchlorates, where our DFT code's match a calculation with all the electrons."}, "notes": ["Sites are numbered by element in the order of the structure's list, and are given only where an element's atoms differ by 0.05 e or more.", "A Bader charge is not an oxidation state: in a salt it's usually smaller, and in an alloy it also counts how the atoms share the space.", "Our own script averages the atoms' charges, and gives any maximum of the density on a bond between two like atoms of a non-metal or metalloid to those atoms.", "Electrons between the atoms, as in an electride, count as an atom's unless the density has a maximum there.", "The values leave out spin–orbit coupling."], "values": {"mean_charges_e": {"Ba": 1.24, "Sn": -0.4, "Bi": -1.08}, "charges_of_unlike_sites_e": {"Ba1": 1.29, "Ba2": 1.22, "Ba3": 1.23, "Bi1": -1.03, "Bi2": -0.86, "Bi3": -1.32}, "mean_basin_volumes_Å3": {"Ba": 31.0, "Sn": 35.3, "Bi": 49.0}}, "structure": {"cell": {"a": 17.713, "b": 4.889, "c": 13.483, "beta": 126.32}, "sites": [["Ba", "2a", 0, 0, 0], ["Ba", "4i", 0.3201, 0, 0.4265], ["Ba", "4i", 0.3686, 0, 0.1808], ["Sn", "4i", 0.3542, 0, 0.7063], ["Bi", "2c", 0, 0, 0.5], ["Bi", "4i", 0.0458, 0, 0.2975], ["Bi", "4i", 0.3078, 0, 0.8812]], "relaxed_in": "r²SCAN+rVV10", "starting_structure": "a calculated one from the Alexandria database"}, "ground_state": {"method": "r²SCAN+rVV10", "program": "our DFT code", "energy_above_hull_meV_per_atom": 68, "magnetic_order": "none"}, "run_times": {"this_property": ["Our DFT code, r²SCAN+rVV10 single point with Bader charges (12 atoms, 200 k-points): 26 s on 16 vCPUs (Intel Xeon)."]}}